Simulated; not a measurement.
{"formula": "Pb4AlSb3O13", "space_group": "R3m", "property": "effective masses", "method": {"name": "r²SCAN without spin–orbit coupling or phonons, as the bare bands' conductivity masses, averaged over each edge's carriers at 300 K", "program": "The DFT code and BoltzTraP2 26.3.1", "known_error": "In our tests against HSE06 with spin–orbit coupling, r²SCAN's mean masses were 8% off for the electrons of 12 semiconductors and 13% off for the holes of nine, which were mostly too light."}, "notes": ["A carrier's mass is the harmonic mean over directions.", "The distance to the next band is the least at one k-point, among the states within 0.1 eV of the edge.", "Spin–orbit coupling on its heavy atoms can change the masses markedly.", "Coordinates of k are in the reciprocal axes of the conventional cell.", "The remaining notes are on the crystal's structure and ground state.", "The gap in r²SCAN is typically 20 to 30% too narrow, by our tests.", "With spin–orbit coupling a gap in r²SCAN is usually too narrow, so it needn't be nearer the real one than the gap without."], "values": {"electron_mass_mₑ": 0.29, "electron_masses_by_direction_mₑ": {"in the ab plane": 0.3, "along c": 0.28}, "electron_density_of_states_mass_mₑ": 0.29, "effective_density_of_conduction_states_at_300_K_per_cm3": 3.8e+18, "conduction_bottom_at": "Γ", "distance_to_the_next_conduction_band_eV": 1.35, "hole_mass_mₑ": 2.7, "hole_masses_by_direction_mₑ": {"in the ab plane": 1.9, "along c": 16}, "hole_density_of_states_mass_mₑ": 10, "effective_density_of_valence_states_at_300_K_per_cm3": 8e+20, "valence_top_at": "zone-boundary point k = (0, 0.5, 1)", "distance_to_the_next_valence_band_eV": 0.07}, "structure": {"cell": {"a": 7.414, "c": 17.836}, "sites": [["Pb", "3a", 0, 0, 0], ["Pb", "9b", 0.1634, 0.8366, 0.8366], ["Al", "3a", 0, 0, 0.5015], ["Sb", "9b", 0.1662, 0.8338, 0.3359], ["O", "3a", 0, 0, 0.1271], ["O", "9b", 0.1265, 0.8735, 0.4416], ["O", "9b", 0.1323, 0.8677, 0.694], ["O", "9b", 0.203, 0.797, 0.9786], ["O", "9b", 0.2048, 0.7952, 0.2293]], "relaxed_in": "r²SCAN", "starting_structure": "a calculated one from the Materials Project"}, "ground_state": {"method": "r²SCAN", "program": "dft", "energy_above_hull_meV_per_atom": 0, "magnetic_order": "none"}, "run_times": {"this_property": ["r²SCAN single point with band energies, 6 runs (21 atoms, 50 k-points): from 7 s (bands at 34 k-points) to 78 s (bands at 320 k-points) on 16 vCPUs, summing to 3.7 min.", "r²SCAN single point with band energies (21 atoms, 50 k-points, bands at 1 k-point): 21 s on 4 vCPUs (Intel Xeon).", "BoltzTraP2, band interpolation and Boltzmann transport (21 atoms, 4 bands, 479 irreducible k-points): 12 s on 4 vCPUs (Intel Xeon).", "Together these used 61 vCPU-minutes."]}}